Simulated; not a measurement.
{"material": "amorphous Ti₇₂Al₂₂Zr₆ oxide", "family": "amorphous high-κ oxides", "design": {"base": "Ti", "second": "Zr", "second_percent": 6, "third": "Al", "third_percent": 22, "fourth": null, "fourth_percent": 0, "nitrogen": 0}, "nominal_atomic_percent": {"Al": 7.61, "O": 65.4, "Ti": 24.91, "Zr": 2.08}, "method": "One cell of this glass, which learned potentials quenched from the melt and DFT then relaxed. One cell's values scatter about the glass's. Springs kept the hot anions from pairing. So fast a quench leaves more disorder than a real glass has, and the composition may really crystallise or unmix. VASP then calculated the cells in r²SCAN+rVV10 at one k-point, without spin. A cell counts as relaxed if no force is over 0.15 eV/Å. A learned potential proposes how the ions follow a strain or a field, and directions in which it slides are pinned. That can leave one cell's modulus a fifth too high. The moduli are Voigt's averages, an upper bound. Neighbours are counted within 1.32 times the cation's usual distance to its three nearest anions, and their means are over the cations. The mean bond length averages each kind of bond's median. The formation energy is from the elements' crystals and molecules, whose runs had their own cutoff and k-meshes, with no correction. The electrons' responses are plain r²SCAN's. The spectrum is of independent electrons on a finer mesh, with the empty bands raised by HSE06's shift. Tauc's line is fitted where α is 30,000 to 200,000 per cm, and no gap is given where it ends well below the cells' lowest transitions. The index is at 633 nm, from ε∞ in a finite field, with that spectrum's dispersion.", "check_against_measurements": {"summary": "Against measurements on dense films and bulk glasses of oxides and oxynitrides, this method's mean error, and its root-mean-square error in a change, were: density 1% low and 5% (45 cases); Young's modulus 18% low and 21% (29 cases); index 1% high and 3% (34 cases); dielectric constant κ 3% low and 37% (76 cases); Tauc gap 13% low and 23% (31 cases, and 1 with no value). Over amorphous materials of all sorts, they were 1% high and 2% for 50 bond lengths, and 1% high and 13% for 53 coordination numbers. No formation energy or thermal conductivity was compared.", "properties": {"density": {"bar": "met", "least_change_taken_as_resolved": "12%"}, "Young's modulus": {"bar": "missed, with an error in a change of 21% (23% among films), against a bar of 11% and 64% for predicting no change", "least_change_taken_as_resolved": "26%"}, "refractive index": {"bar": "missed, with an error in a change of 4.1% among films, against a bar of 3.5% and 19% for predicting no change", "least_change_taken_as_resolved": "7%"}, "dielectric constant κ": {"bar": "missed, with an error in a change of 37% (45% among films), against a bar of 15% and 90% for predicting no change", "least_change_taken_as_resolved": "57%"}, "Tauc gap": {"bar": "missed, with an error in a change of 23%, against a bar of 9% and 39% for predicting no change", "least_change_taken_as_resolved": "26%"}, "mean bond length": {"bar": "missed, with an error in a change of 2.7% among films, against a bar of 2% and 22% for predicting no change", "least_change_taken_as_resolved": "4%"}, "mean coordination number": {"bar": "missed, with an error in a change of 13% (15% among films), against a bar of 10% and 69% for predicting no change", "least_change_taken_as_resolved": "17%"}}}, "atoms_in_the_cell": {"Al": 8, "O": 66, "Ti": 25, "Zr": 2}, "density_g_per_cm3": 3.964, "youngs_modulus_gpa": 147.812, "mean_coordination": 5.714, "mean_bond_length_angstrom": 1.947, "formation_energy_ev_per_atom": -3.303, "bulk_modulus_gpa": 131.548, "shear_modulus_gpa": 56.3, "failures": [], "structure_from_the_learned_potential": {"cubic_cell_side_angstrom": 10.34, "positions_angstrom": {"Al": [[0.369, 1.156, 8.856], [1.69, 9.339, 6.84], [9.163, 8.084, 6.401], [2.319, 1.955, 0.623], [2.657, 1.595, 7.428], [2.37, 7.341, 1.719], [0.452, 8.407, 9.166], [3.844, 4.441, 1.213]], "O": [[5.41, 2.729, 2.379], [6.936, 1.533, 6.112], [6.538, 4.025, 5.693], [9.686, 1.964, 4.815], [7.789, 6.907, 5.951], [8.771, 9.664, 5.587], [0.681, 6.595, 2.647], [1.998, 1.787, 3.973], [6.562, 5.794, 3.816], [2.585, 5.664, 1.203], [7.894, 8.564, 7.766], [1.801, 8.599, 5.182], [9.048, 0.986, 8.056], [2.411, 3.184, 6.477], [2.068, 6.128, 6.22], [4.13, 4.644, 4.401], [9.974, 7.201, 4.971], [6.715, 6.037, 7.899], [4.561, 3.704, 10.127], [3.835, 7.817, 0.693], [9.974, 2.723, 9.513], [9.767, 5.816, 7.658], [8.812, 0.953, 2.404], [4.857, 7.092, 5.696], [6.333, 5.964, 10.33], [1.097, 7.893, 0.469], [6.766, 0.705, 8.719], [8.292, 4.494, 9.105], [3.796, 1.157, 0.988], [2.34, 8.573, 8.378], [6.318, 3.197, 8.41], [6.832, 8.192, 0.677], [8.677, 3.284, 7.092], [4.72, 2.264, 4.984], [5.319, 7.834, 2.783], [7.805, 8.131, 3.676], [5.09, 5.267, 2.156], [0.262, 10.03, 9.891], [2.073, 1.851, 9.229], [4.436, 9.867, 9.737], [5.604, 8.086, 8.459], [0.986, 1.186, 1.439], [9.183, 7.474, 9.763], [2.96, 7.006, 3.484], [7.306, 2.436, 0.327], [0.417, 10.154, 3.524], [3.015, 0.206, 5.958], [6.16, 0.404, 1.182], [1.571, 4.644, 4.051], [4.499, 4.381, 7.285], [9.467, 8.757, 1.938], [8.313, 6.179, 2.116], [10.215, 3.422, 2.404], [7.511, 3.047, 3.518], [4.195, 10.206, 3.637], [1.58, 4.601, 8.699], [0.024, 5.292, 0.574], [4.384, 1.653, 7.822], [1.161, 0.625, 7.353], [2.359, 9.208, 2.219], [5.986, 9.51, 6.16], [6.848, 0.329, 3.736], [0.181, 8.478, 7.418], [2.49, 3.371, 1.664], [8.887, 4.792, 5.071], [3.884, 6.131, 8.795]], "Ti": [[6.193, 7.721, 6.717], [10.139, 4.605, 9.251], [5.795, 3.864, 3.712], [2.721, 3.351, 4.699], [1.404, 6.782, 4.667], [0.661, 9.716, 1.474], [8.117, 2.536, 8.934], [5.499, 0.452, 4.896], [5.484, 2.891, 6.702], [8.287, 2.964, 5.277], [3.905, 8.207, 9.244], [6.443, 6.656, 1.821], [8.262, 5.144, 7.089], [7.653, 0.1, 7.263], [8.369, 6.331, 4.132], [2.778, 5.117, 7.533], [4.636, 6.507, 3.995], [2.371, 10.224, 4.225], [7.244, 7.484, 9.436], [7.093, 1.752, 2.035], [1.121, 4.699, 2.138], [5.399, 4.963, 8.942], [8.622, 9.691, 3.72], [0.047, 1.77, 3.132], [9.705, 7.054, 1.215]], "Zr": [[4.537, 9.611, 1.573], [5.249, 1.571, 9.785]]}}, "structure_relaxed_by_dft": {"cubic_cell_side_angstrom": 10.355, "positions_angstrom": {"Al": [[0.331, 1.188, 8.889], [1.669, 9.387, 6.853], [9.183, 8.094, 6.402], [2.318, 1.969, 0.624], [2.617, 1.612, 7.441], [2.366, 7.355, 1.728], [0.47, 8.431, 9.172], [3.851, 4.457, 1.205]], "O": [[5.445, 2.704, 2.372], [6.94, 1.513, 6.139], [6.529, 4.008, 5.686], [9.728, 1.99, 4.833], [7.8, 6.922, 5.945], [8.791, 9.674, 5.582], [0.697, 6.627, 2.641], [2.016, 1.793, 3.963], [6.58, 5.791, 3.824], [2.594, 5.679, 1.215], [7.908, 8.549, 7.765], [1.797, 8.622, 5.196], [8.968, 1.036, 8.207], [2.408, 3.204, 6.48], [2.102, 6.141, 6.218], [4.141, 4.627, 4.392], [9.995, 7.195, 4.983], [6.726, 6.028, 7.887], [4.576, 3.716, 10.139], [3.841, 7.821, 0.705], [10.04, 2.818, 9.508], [9.79, 5.855, 7.634], [8.84, 0.956, 2.428], [4.874, 7.056, 5.699], [6.322, 5.982, 10.331], [1.103, 7.92, 0.472], [6.6, 0.501, 8.683], [8.321, 4.567, 9.151], [3.8, 1.171, 0.978], [2.338, 8.595, 8.385], [6.34, 3.17, 8.428], [6.904, 8.183, 0.673], [8.666, 3.322, 7.107], [4.722, 2.246, 5.003], [5.349, 7.822, 2.773], [7.844, 8.128, 3.671], [5.105, 5.254, 2.166], [0.27, 10.053, 9.907], [2.058, 1.858, 9.248], [4.395, 9.866, 9.77], [5.612, 8.09, 8.479], [0.995, 1.194, 1.45], [9.227, 7.473, 9.758], [2.976, 7.021, 3.486], [7.32, 2.361, 0.305], [0.421, 10.177, 3.535], [2.967, 0.231, 5.994], [6.162, 0.36, 1.209], [1.583, 4.68, 4.056], [4.527, 4.374, 7.295], [9.485, 8.78, 1.921], [8.336, 6.179, 2.111], [10.243, 3.432, 2.393], [7.517, 3.004, 3.544], [4.193, 10.211, 3.664], [1.613, 4.641, 8.71], [0.052, 5.325, 0.573], [4.349, 1.69, 7.837], [1.098, 0.655, 7.374], [2.353, 9.222, 2.233], [5.997, 9.488, 6.135], [6.87, 0.307, 3.736], [0.171, 8.512, 7.428], [2.505, 3.382, 1.669], [8.875, 4.789, 5.076], [3.906, 6.14, 8.786]], "Ti": [[6.195, 7.707, 6.727], [10.196, 4.696, 9.248], [5.815, 3.854, 3.714], [2.722, 3.359, 4.702], [1.418, 6.801, 4.667], [0.664, 9.734, 1.462], [8.159, 2.682, 9.013], [5.528, 0.436, 4.902], [5.497, 2.856, 6.704], [8.31, 2.962, 5.295], [3.901, 8.208, 9.265], [6.46, 6.65, 1.8], [8.28, 5.175, 7.066], [7.635, 0.093, 7.332], [8.38, 6.352, 4.12], [2.813, 5.131, 7.526], [4.651, 6.501, 3.983], [2.361, 10.24, 4.235], [7.256, 7.497, 9.429], [7.09, 1.707, 2.056], [1.138, 4.719, 2.148], [5.406, 4.946, 8.938], [8.658, 9.705, 3.731], [0.054, 1.787, 3.14], [9.711, 7.073, 1.198]], "Zr": [[4.502, 9.626, 1.586], [5.248, 1.535, 9.788]]}}, "run_times": ["melt and quench on the learned potential PET-MAD-S 1.6 (with VASP's single points, to correct its pressure), 6 runs (99 to 104 atoms): 9,390 to 10,604 s each on 4 vCPUs (AMD EPYC).", "r²SCAN+rVV10 relaxation in VASP, 6 runs (99 to 104 atoms): 295 to 2,698 s each on 16 vCPUs (AMD EPYC, Intel Xeon).", "r²SCAN response to a field in VASP, 4 runs (101 to 104 atoms): 1,809 to 2,484 s each on 16 vCPUs (AMD EPYC).", "r²SCAN+rVV10 force constants in VASP, 4 runs (101 to 104 atoms): 826 to 5,542 s each on 16 vCPUs (AMD EPYC).", "r²SCAN+rVV10 elastic constants in VASP, 6 runs (99 to 104 atoms): 1,132 to 4,768 s each on 16 vCPUs (AMD EPYC, Intel Xeon).", "HSE06 levels in VASP, 4 runs (101 to 104 atoms): 165 to 607 s each on 16 vCPUs (AMD EPYC, Intel Xeon).", "r²SCAN optical spectrum in VASP, 4 runs (101 to 104 atoms): 522 to 1,283 s each on 16 vCPUs (AMD EPYC, Intel Xeon)."]}